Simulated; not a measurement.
{"material": "amorphous SiO₂/largely crystalline HfO₂ with an oxide layer of 75% Dy and 25% Sc", "family": "dipole layers between amorphous silica and largely crystalline hafnia", "design": {"dopant": "Sc", "codopant": "Dy", "share": 75}, "added_cations_1e14_per_cm2": {"Dy": 5.44, "Sc": 1.81}, "method": "Learned potentials made this structure. NEP89 quenched the two films, and PET-MAD relaxed them, and then, with every mass set to 25 u, melted the middle of the stack at 5000 K, held it at 3200 K for 4.5 ps, cooled it to 1400 K in 9 ps and then to 100 K, and relaxed it. r²SCAN in our DFT code at 500 eV (PAW, Γ point, dipole correction) then relaxed it for up to 12 steps, towards 0.12 eV/Å. Atoms tagged 0 stayed where the potentials put them, and those tagged 2 moved as one body. The undoped stacks' and crystalline oxides' values were calculated beforehand in our DFT code, with the same PAW files. A threshold shift is the vacuum step of a blank, which is the same stack with a layer of HfO₂, less this stack's. The learned potential is poor for open 4f shells, so it melted Y in place of Dy, and only the DFT relaxation tells the two apart. There Dy is trivalent, with its 4f electrons held in the core, so their levels are left out of the gap.", "check_against_measurements": "This method missed its check: for six elements, differences between mean shifts were 0.32 V off, where 0.25 was allowed and predicting no change gives 0.44. That supports a large change's direction, and not its size. The other quantities are unchecked. Measured with Dy alone, in other stacks: about −0.25 V from a 1 nm cap, of which an unknown share reached the interface (Van Elshocht et al., Journal of Vacuum Science and Technology B 27, 209, 2009). Measured with Sc alone, in other stacks: −0.05 V for a whole film of its oxide, with fixed charge taken out (Adachi et al., ECS Transactions 11(4), 157, 2007).", "limits": "There is no silicon channel, gate metal or fixed charge, and the layer was put at the interface by hand. The potentials have no explicit long-range electrostatics. PET-MAD's energies favour large dipoles more than r²SCAN's do, so it probably exaggerates differences between layers. The slab's free faces can set its gap. The melt's height is fixed by an assumed volume for each oxide, which the added thickness mostly repeats.", "note": "This is one small glass. Its step scatters from glass to glass by 0.6 to 1.2 V, depending on the layer, so only the mean of many is a prediction. A state's shares are as our DFT code divides it among the atoms, and another division would give other shares.", "caution": "Some of these results are doubtful; see the notes after them.", "zero_of_the_shifts": "The blank only adds HfO₂ to HfO₂, which should shift nothing, yet its vacuum step lies 0.26 ± 0.05 V from that of the stack with no layer, for an unknown cause. So the zero of these shifts is unsure by about that much, and those from the blank were mostly more negative than the measured ones.", "threshold_shift_of_all_cells_V": {"mean": -0.432, "standard_error": 0.078, "cells": 127, "mean_from_the_stack_with_no_layer": -0.169}, "r2SCAN": {"vacuum_step_hafnia_less_silica_eV": -0.708, "slab_gap_eV": 4.431, "highest_filled_state_shares": {"O": 0.95, "Si": 0.0, "Hf": 0.04, "Dy": 0.0, "Sc": 0.01}, "lowest_empty_state_shares": {"O": 0.52, "Si": 0.02, "Hf": 0.12, "Dy": 0.31, "Sc": 0.03}, "threshold_shift_V": -1.069, "largest_force_left_eV_per_angstrom": 0.074, "dopants": {"Dy": {"effective_coordination_number": 5.13, "oxygen_bond_angstrom": 2.241, "share_of_its_oxygens_on_Si": 0.61, "share_of_its_oxygens_on_Hf": 0.43}, "Sc": {"effective_coordination_number": 4.65, "oxygen_bond_angstrom": 2.05, "share_of_its_oxygens_on_Si": 0.0, "share_of_its_oxygens_on_Hf": 0.9}}, "Si_O_Si_bridges": 41, "oxygens_on_one_Si": 14, "O_O_bonds": 0}, "structure_from_the_learned_potentials": {"cell_angstrom": [10.5, 10.5, 30.0], "elements": "O O Si O Si Si Si O O O O Si O O O O O O O Si O Si O Si O Si Si O O Si O Si O O O O O Si O O Si O Si Si O O Si O O O O Si Si O O O Si O Si O O O O O O O O Si O Si Si O O O O O Hf O O Hf Hf Hf O O Hf O O O O O Hf O O Hf Hf Hf Hf O O O O O Hf O Hf O O O Hf O O O O O O O Hf Hf Hf Hf Hf O Hf Hf O O O O O O Hf O O Hf O O O Hf O O Hf O O O O O O Dy Dy O Dy Sc Dy O O O Sc O O O O Dy Dy O", "tags": "10101110010010010110101010010010010000111011101000000100111001110110001011212111111121122221121212111121122121122222111111212111111121111221111111111111111111111111", "positions_angstrom": [[3.913, 1.343, 10.243], [4.858, 1.587, 7.882], [4.847, 6.689, 9.758], [4.294, 5.002, 6.96], [9.588, 5.097, 13.815], [6.701, 4.68, 14.951], [1.819, 10.021, 14.038], [9.667, 4.363, 6.364], [8.791, 8.791, 8.508], [10.202, 5.632, 15.238], [9.619, 6.216, 8.028], [8.195, 3.984, 6.985], [3.888, 5.664, 10.679], [8.882, 0.385, 5.413], [7.023, 5.058, 6.629], [9.005, 5.123, 10.672], [2.601, 3.229, 6.148], [4.851, 1.934, 12.608], [8.705, 2.594, 10.987], [2.325, 1.642, 6.249], [1.925, 6.755, 17.788], [7.65, 1.052, 6.259], [1.483, 3.028, 15.393], [9.894, 7.629, 8.764], [2.863, 7.118, 15.257], [5.708, 5.776, 7.217], [1.197, 8.036, 6.488], [1.13, 5.422, 10.899], [0.794, 8.129, 8.086], [0.125, 5.529, 6.934], [4.793, 9.835, 11.813], [8.999, 10.402, 8.513], [2.305, 1.253, 7.852], [2.432, 6.482, 12.815], [0.942, 1.291, 5.506], [7.701, 0.554, 7.811], [5.988, 5.991, 8.804], [3.509, 1.893, 8.759], [6.594, 0.97, 10.893], [5.63, 7.583, 10.819], [3.243, 7.539, 13.741], [0.524, 9.231, 5.636], [5.586, 8.464, 12.19], [5.034, 0.875, 11.394], [2.087, 1.097, 13.729], [8.339, 3.732, 8.582], [2.543, 5.362, 11.67], [3.242, 3.494, 8.769], [4.696, 9.592, 7.325], [5.389, 7.23, 6.555], [7.774, 2.646, 6.206], [4.857, 0.524, 6.624], [4.173, 8.086, 7.233], [6.605, 4.054, 10.517], [3.883, 7.493, 8.726], [3.593, 0.827, 5.64], [8.132, 3.868, 10.17], [10.335, 3.856, 13.199], [10.165, 6.062, 11.184], [1.544, 5.079, 7.594], [6.196, 0.616, 5.726], [8.68, 0.624, 12.696], [3.632, 1.432, 16.085], [10.055, 7.469, 10.38], [0.556, 6.672, 5.867], [9.054, 0.253, 10.084], [4.807, 7.524, 13.304], [10.387, 0.167, 5.993], [2.803, 8.039, 6.372], [2.924, 4.26, 7.364], [8.199, 1.068, 11.221], [10.269, 0.291, 7.603], [7.536, 2.905, 20.058], [8.472, 1.19, 21.784], [6.083, 4.612, 22.763], [2.995, 8.101, 19.941], [1.808, 6.358, 23.74], [5.069, 6.383, 21.039], [0.417, 0.845, 20.343], [1.458, 6.663, 19.808], [6.267, 8.074, 16.251], [3.948, 3.493, 18.168], [10.216, 0.973, 15.874], [8.498, 8.073, 21.777], [9.493, 1.11, 23.518], [8.147, 1.414, 17.878], [9.978, 2.868, 19.421], [6.081, 1.112, 22.77], [8.279, 2.859, 23.865], [3.138, 8.11, 23.701], [6.971, 6.364, 22.145], [1.764, 10.076, 17.966], [0.67, 4.816, 20.34], [1.808, 9.856, 23.744], [4.018, 8.124, 21.832], [6.972, 2.861, 22.145], [1.422, 2.766, 20.085], [8.277, 6.354, 23.86], [4.267, 9.764, 18.211], [7.586, 6.367, 20.174], [2.968, 3.994, 12.38], [7.643, 9.875, 20.231], [9.495, 4.61, 23.505], [7.394, 7.707, 18.002], [7.107, 3.13, 17.969], [3.134, 1.108, 23.691], [0.057, 2.852, 22.802], [2.717, 8.97, 13.247], [6.972, 9.862, 22.148], [8.508, 4.602, 21.771], [2.573, 6.35, 21.817], [8.277, 9.856, 23.871], [0.056, 6.357, 22.804], [0.055, 9.856, 22.813], [6.081, 8.112, 22.772], [0.768, 4.605, 24.578], [4.007, 4.587, 21.794], [4.083, 1.092, 21.859], [5.102, 0.387, 16.962], [9.188, 4.695, 19.827], [3.108, 8.489, 17.073], [5.343, 2.033, 18.134], [9.493, 8.11, 23.514], [8.84, 8.21, 19.729], [3.136, 4.612, 23.69], [0.414, 8.337, 20.296], [9.469, 9.75, 18.522], [2.605, 9.803, 21.915], [8.625, 8.396, 15.556], [5.656, 4.598, 18.528], [1.615, 1.228, 16.593], [5.024, 9.846, 21.312], [0.768, 1.11, 24.587], [8.939, 1.055, 19.744], [9.902, 6.532, 18.884], [3.651, 4.272, 16.404], [2.97, 1.186, 20.136], [1.807, 2.857, 23.738], [0.767, 8.104, 24.585], [4.612, 9.138, 15.74], [1.826, 9.943, 19.937], [3.167, 4.376, 19.814], [1.988, 2.599, 18.126], [2.506, 2.961, 21.891], [6.845, 10.071, 16.42], [4.827, 7.272, 17.472], [7.993, 4.77, 13.915], [3.467, 2.809, 14.389], [10.414, 1.78, 13.793], [9.807, 6.442, 12.769], [8.914, 6.474, 16.839], [5.847, 6.479, 19.008], [1.834, 5.304, 16.066], [8.438, 4.635, 17.927], [1.997, 9.774, 15.633], [5.007, 2.858, 21.336], [8.822, 10.285, 16.752], [0.288, 9.876, 13.578], [6.834, 6.144, 15.705], [7.04, 8.678, 12.752], [6.863, 3.441, 15.969], [5.184, 4.014, 11.96], [9.008, 8.74, 13.418], [5.375, 4.432, 14.053]]}, "structure_after_r2SCAN": {"cell_angstrom": [10.5, 10.5, 30.0], "elements": "O O Si O Si Si Si O O O O Si O O O O O O O Si O Si O Si O Si Si O O Si O Si O O O O O Si O O Si O Si Si O O Si O O O O Si Si O O O Si O Si O O O O O O O O Si O Si Si O O O O O Hf O O Hf Hf Hf O O Hf O O O O O Hf O O Hf Hf Hf Hf O O O O O Hf O Hf O O O Hf O O O O O O O Hf Hf Hf Hf Hf O Hf Hf O O O O O O Hf O O Hf O O O Hf O O Hf O O O O O O Dy Dy O Dy Sc Dy O O O Sc O O O O Dy Dy O", "tags": "10101110010010010110101010010010010000111011101000000100111001110110001011212111111121122221121212111121122121122222111111212111111121111221111111111111111111111111", "positions_angstrom": [[3.891, 1.365, 10.246], [4.858, 1.587, 7.882], [4.845, 6.692, 9.755], [4.294, 5.002, 6.96], [9.484, 5.257, 13.768], [6.571, 4.958, 14.817], [1.786, 10.187, 13.893], [9.667, 4.363, 6.364], [8.791, 8.791, 8.508], [10.067, 5.788, 15.199], [9.619, 6.216, 8.028], [8.195, 3.984, 6.985], [3.857, 5.673, 10.63], [8.882, 0.385, 5.413], [7.023, 5.058, 6.629], [8.973, 5.189, 10.65], [2.601, 3.229, 6.148], [4.862, 1.982, 12.599], [8.705, 2.639, 10.982], [2.325, 1.642, 6.249], [1.711, 7.043, 17.676], [7.65, 1.052, 6.259], [1.393, 3.24, 15.198], [9.894, 7.629, 8.764], [2.721, 7.284, 15.195], [5.708, 5.776, 7.217], [1.197, 8.036, 6.488], [1.096, 5.492, 10.872], [0.794, 8.129, 8.086], [0.125, 5.529, 6.934], [4.791, 9.876, 11.785], [8.999, 10.402, 8.513], [2.305, 1.253, 7.852], [2.457, 6.529, 12.771], [0.942, 1.291, 5.506], [7.701, 0.554, 7.811], [5.988, 5.991, 8.804], [3.509, 1.893, 8.759], [6.565, 1.022, 10.827], [5.59, 7.58, 10.843], [3.175, 7.654, 13.692], [0.524, 9.231, 5.636], [5.564, 8.506, 12.186], [5.026, 0.917, 11.389], [2.102, 1.263, 13.643], [8.339, 3.732, 8.582], [2.512, 5.404, 11.627], [3.242, 3.494, 8.769], [4.696, 9.592, 7.325], [5.389, 7.23, 6.555], [7.774, 2.646, 6.206], [4.857, 0.524, 6.624], [4.173, 8.086, 7.233], [6.591, 4.083, 10.484], [3.883, 7.493, 8.726], [3.593, 0.827, 5.64], [8.122, 3.915, 10.166], [10.233, 4.047, 13.097], [10.132, 6.122, 11.185], [1.544, 5.079, 7.594], [6.196, 0.616, 5.726], [8.58, 0.692, 12.674], [3.467, 1.644, 16.062], [10.052, 7.52, 10.368], [0.556, 6.672, 5.867], [9.037, 0.292, 10.074], [4.77, 7.665, 13.363], [10.387, 0.167, 5.993], [2.803, 8.039, 6.372], [2.924, 4.26, 7.364], [8.156, 1.119, 11.185], [10.269, 0.291, 7.603], [7.338, 3.268, 19.91], [8.255, 1.562, 21.621], [5.859, 4.998, 22.6], [2.761, 8.464, 19.794], [1.584, 6.744, 23.577], [4.847, 6.758, 20.87], [0.224, 1.226, 20.176], [1.227, 7.04, 19.69], [6.077, 8.327, 16.083], [3.768, 3.682, 18.097], [10.094, 1.223, 15.647], [8.267, 8.46, 21.616], [9.269, 1.496, 23.355], [8.009, 1.778, 17.694], [9.766, 3.248, 19.271], [5.857, 1.498, 22.607], [8.055, 3.246, 23.701], [2.914, 8.496, 23.538], [6.747, 6.75, 21.982], [1.582, 10.398, 17.821], [0.451, 5.186, 20.218], [1.584, 10.242, 23.58], [3.808, 8.509, 21.674], [6.748, 3.247, 21.982], [1.205, 3.162, 19.921], [8.053, 6.74, 23.697], [4.1, 9.996, 18.121], [7.37, 6.728, 20.028], [2.895, 4.007, 12.29], [7.418, 10.258, 20.065], [9.271, 4.996, 23.342], [7.205, 8.005, 17.834], [6.924, 3.465, 17.828], [2.91, 1.494, 23.528], [-0.168, 3.238, 22.638], [2.653, 9.068, 13.148], [6.747, 10.248, 21.985], [8.273, 4.98, 21.619], [2.353, 6.722, 21.658], [8.053, 10.242, 23.708], [-0.168, 6.743, 22.641], [-0.169, 10.242, 22.65], [5.857, 8.498, 22.609], [0.544, 4.991, 24.414], [3.784, 4.966, 21.635], [3.866, 1.486, 21.701], [4.967, 0.621, 16.906], [8.968, 5.065, 19.692], [2.925, 8.752, 16.958], [5.217, 2.284, 18.04], [9.269, 8.496, 23.35], [8.624, 8.589, 19.573], [2.912, 4.998, 23.526], [0.193, 8.734, 20.153], [9.266, 10.115, 18.377], [2.401, 10.206, 21.751], [8.603, 8.713, 15.452], [5.426, 4.868, 18.406], [1.45, 1.493, 16.456], [4.806, 10.232, 21.148], [0.544, 1.496, 24.424], [8.747, 1.422, 19.584], [9.697, 6.901, 18.782], [3.534, 4.448, 16.311], [2.796, 1.595, 19.921], [1.583, 3.243, 23.575], [0.543, 8.49, 24.422], [4.428, 9.424, 15.632], [1.633, 10.321, 19.79], [2.942, 4.686, 19.655], [1.712, 2.975, 17.931], [2.296, 3.32, 21.734], [6.688, 10.303, 16.299], [4.653, 7.52, 17.292], [7.884, 4.966, 13.811], [3.406, 3.019, 14.357], [10.411, 1.949, 13.583], [9.756, 6.587, 12.734], [8.801, 6.824, 16.721], [5.661, 6.756, 18.84], [1.697, 5.485, 16.041], [8.208, 5.013, 17.802], [1.829, 9.947, 15.499], [4.796, 3.245, 21.161], [8.653, 10.616, 16.581], [0.296, 10.095, 13.307], [6.741, 6.428, 15.545], [7.023, 8.714, 12.727], [6.654, 3.722, 15.841], [5.125, 4.022, 11.889], [9.006, 8.934, 13.334], [5.255, 4.705, 13.901]]}, "notes_on_the_results": {"known_limit": "Where our DFT code holds a lanthanide's 4f shell in the core, it uses pslibrary's PAW files with an added f projector. That projector was set by agreement with VASP, so a repeat in VASP isn't wholly independent. "}, "run_times": ["melt and quench of 2 cells with the learned potential PET-MAD, 64 runs (164 atoms): 2,870 to 5,125 s each on 4 vCPUs (AMD EPYC).", "r²SCAN relaxation in our DFT code, 128 runs (164 atoms): 122 to 1,159 s each on 16 vCPUs (AMD EPYC, Intel Xeon).", "HSE06 single point in our DFT code, 4 runs (164 atoms): 461 to 818 s each on 16 vCPUs (AMD EPYC, Intel Xeon)."]}